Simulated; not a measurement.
{"formula": "Ga2TeSeS", "space_group": "Cc", "property": "refractive index and optical absorption", "method": {"name": "r²SCAN+rVV10 by independent particles, moved to HSE06's gap, without excitons, local fields, phonons or spin–orbit coupling", "program": "dft", "known_error": "In our tests on 54 crystals with direct gaps over 1.2 eV, it missed the refractive index measured below the gap by 3% on average, while Abbe numbers were about a quarter too high, and absorption near the edge was often only half the measured."}, "notes": ["If p, d or f levels of Te form a band edge, spin–orbit coupling mixes them, which can shrink the spread between polarisations.", "The onsets share the error of HSE06's gap. In our tests on 150 semiconductors to which it gave 1 to 4 eV, HSE06 missed the measured gap by 0.3 eV on average, and was up to about 1 eV too narrow in ionic ones.", "The remaining notes are on the crystal's structure and ground state.", "The gap in r²SCAN+rVV10 is typically 20 to 30% too narrow, by our tests."], "caution": "Some of these results are doubtful; see the notes after them.", "values": {"refractive_index_at_long_wavelengths": 2.63, "electronic_permittivity": 6.89, "refractive_index_at_589_nm": 2.85, "refractive_index_at_589_nm_by_polarisation": {"nearly perpendicular to the bc plane": 2.81, "along b": 2.82, "at 10° from c": 2.91}, "birefringence_at_long_wavelengths": 0.064, "birefringence_at_589_nm": 0.098, "abbe_number": null, "onset_of_direct_absorption_at_1_per_μm_eV": 2.7, "onset_above_band_gap_eV": 0.12, "onset_of_direct_absorption_at_10_per_μm_eV": 3.2, "direct_absorption_at_589_nm_per_μm": 0, "efficiency_of_an_ideal_solar_cell_0.5_μm_thick_by_direct_absorption_percent": 8.8}, "structure": {"cell": {"a": 11.7, "b": 6.903, "c": 7.631, "beta": 121.27}, "sites": [["Ga", "4a", 0, 0.0535, 0], ["Ga", "4a", 0.1623, 0.386, 0.5061], ["Te", "4a", 0.0105, 0.4183, 0.1072], ["Se", "4a", 0.3606, 0.412, 0.1233], ["S", "4a", 0.1977, 0.0896, 0.6377]], "relaxed_in": "r²SCAN+rVV10", "starting_structure": "a calculated one from the Open Quantum Materials Database"}, "ground_state": {"method": "r²SCAN+rVV10", "program": "dft", "energy_above_hull_meV_per_atom": 37, "magnetic_order": "none"}, "notes_on_the_results": {"notes": ["Every transition is moved up by 0.53 eV, which makes the least direct gap 2.58 eV, as in HSE06. That is also its band gap.", "The transition across r²SCAN+rVV10's least direct gap, at Γ, is allowed: its Kane energy 2|p|²/m is 3.09 eV, as a mean over polarisations. That is summed over the 2 transitions within about 0.03 eV of the lowest.", "Some polarisation reaches 1 per μm at 2.62 eV, and at 2.89 eV all of them do, a spread of 0.27 eV. The first polarisation lies at 14° from c and the last at 50° from a, 86° apart.", "Up to 10 eV, the mean ε₂, smoothed, has peaks of 9.9 at 4.5 eV and 11 at 6.0 eV.", "The mean index rises by 0.2270 from 656 to 486 nm, for an Abbe number of 8.1, which doesn't count, since the crystal absorbs at or near those wavelengths.", "Sunlight (AM1.5G) offers 5.3 mA/cm² above the band gap of 2.58 eV, of which a film 500 nm thick on a mirror, with no reflection at its front, absorbs 4.2. With only the radiative loss of a perfect absorber with that gap, a film's efficiency would be 8.8%.", "Spin–orbit coupling, which is left out, narrows the least direct gap by 0.12 eV, and may move the onsets by as much."]}, "run_times": {"this_property": ["HSE06 single point with band energies (10 atoms, 36 k-points, bands at 5 k-points): 43 s on 16 vCPUs (AMD EPYC).", "r²SCAN+rVV10 single point with independent-particle optics, 2 runs (10 atoms, 4×4×4 k-mesh): 47 s (1 k-point for the optics, 19 empty bands) and 19 min (48 empty bands) on 4 vCPUs (AMD EPYC).", "Together these used 90 vCPU-minutes."]}}